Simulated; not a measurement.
{"material": "amorphous Si₆₀Al₃₂Zr₈ oxynitride with 51% N", "family": "silicate glasses and oxynitrides", "design": {"base": "Si", "second": "Al", "second_percent": 32, "third": "Zr", "third_percent": 8, "fourth": null, "fourth_percent": 0, "nitrogen": 51}, "nominal_atomic_percent": {"Al": 12.98, "N": 30.32, "O": 29.13, "Si": 24.33, "Zr": 3.24}, "method": "One cell of this glass, which learned potentials quenched from the melt and DFT then relaxed. One cell's values scatter about the glass's. Springs kept the hot anions from pairing. So fast a quench leaves more disorder than a real glass has, and the composition may really crystallise or unmix. VASP then calculated the cells in r²SCAN+rVV10 at one k-point, without spin. A cell counts as relaxed if no force is over 0.15 eV/Å. A learned potential proposes how the ions follow a strain or a field, and directions in which it slides are pinned. That can leave one cell's modulus a fifth too high. The moduli are Voigt's averages, an upper bound. Neighbours are counted within 1.32 times the cation's usual distance to its three nearest anions, and their means are over the cations. The mean bond length averages each kind of bond's median. The formation energy is from the elements' crystals and molecules, whose runs had their own cutoff and k-meshes, with no correction. The electrons' responses are plain r²SCAN's. The spectrum is of independent electrons on a finer mesh, with the empty bands raised by HSE06's shift. Tauc's line is fitted where α is 30,000 to 200,000 per cm, and no gap is given where it ends well below the cells' lowest transitions. The index is at 633 nm, from ε∞ in a finite field, with that spectrum's dispersion.", "check_against_measurements": {"summary": "Against measurements on dense films and bulk glasses of oxides and oxynitrides, this method's mean error, and its root-mean-square error in a change, were: density 1% low and 5% (45 cases); Young's modulus 18% low and 21% (29 cases); index 1% high and 3% (34 cases); dielectric constant κ 3% low and 37% (76 cases); Tauc gap 13% low and 23% (31 cases, and 1 with no value). Over amorphous materials of all sorts, they were 1% high and 2% for 50 bond lengths, and 1% high and 13% for 53 coordination numbers. No formation energy or thermal conductivity was compared.", "properties": {"density": {"bar": "met", "least_change_taken_as_resolved": "12%"}, "Young's modulus": {"bar": "missed, with an error in a change of 21% (23% among films), against a bar of 11% and 64% for predicting no change", "least_change_taken_as_resolved": "26%"}, "refractive index": {"bar": "missed, with an error in a change of 4.1% among films, against a bar of 3.5% and 19% for predicting no change", "least_change_taken_as_resolved": "7%"}, "dielectric constant κ": {"bar": "missed, with an error in a change of 37% (45% among films), against a bar of 15% and 90% for predicting no change", "least_change_taken_as_resolved": "45%"}, "Tauc gap": {"bar": "missed, with an error in a change of 23%, against a bar of 9% and 39% for predicting no change", "least_change_taken_as_resolved": "26%"}, "mean bond length": {"bar": "missed, with an error in a change of 2.7% among films, against a bar of 2% and 22% for predicting no change", "least_change_taken_as_resolved": "4%"}, "mean coordination number": {"bar": "missed, with an error in a change of 13% (15% among films), against a bar of 10% and 69% for predicting no change", "least_change_taken_as_resolved": "17%"}}}, "atoms_in_the_cell": {"Al": 13, "N": 29, "O": 30, "Si": 24, "Zr": 3}, "density_g_per_cm3": 3.172, "youngs_modulus_gpa": 176.895, "mean_coordination": 4.2, "mean_bond_length_angstrom": 1.806, "formation_energy_ev_per_atom": -2.085, "bulk_modulus_gpa": 122.973, "shear_modulus_gpa": 70.182, "failures": [], "structure_from_the_learned_potential": {"cubic_cell_side_angstrom": 10.459, "positions_angstrom": {"Al": [[8.76, 2.078, 0.479], [8.223, 7.079, 7.95], [9.826, 5.516, 5.568], [5.427, 3.536, 3.323], [0.596, 2.778, 1.918], [3.029, 2.424, 1.525], [6.438, 1.416, 4.753], [5.006, 6.681, 7.52], [1.787, 7.491, 1.956], [7.054, 8.054, 0.077], [10.31, 9.105, 8.223], [5.038, 6.754, 4.241], [10.45, 5.61, 8.185]], "N": [[9.001, 2.675, 6.898], [7.638, 6.54, 9.721], [9.432, 3.563, 1.561], [1.347, 8.381, 7.39], [0.588, 1.2, 2.87], [3.124, 0.659, 2.224], [4.376, 5.059, 3.166], [7.654, 9.693, 9.871], [10.417, 9.56, 10.127], [6.99, 1.936, 0.147], [5.088, 5.818, 5.833], [4.835, 2.515, 1.847], [8.808, 5.427, 7.14], [9.824, 9.958, 4.638], [1.236, 2.985, 7.796], [0.193, 0.33, 7.341], [6.149, 6.822, 2.692], [8.394, 8.111, 1.406], [8.841, 0.46, 1.675], [1.625, 2.337, 0.315], [1.157, 5.507, 6.765], [6.138, 4.653, 0.76], [5.272, 2.846, 4.95], [8.782, 8.675, 7.036], [3.67, 7.462, 8.597], [10.327, 7.217, 5.252], [5.293, 5.312, 8.715], [2.131, 10.184, 4.873], [9.512, 4.12, 4.444]], "O": [[8.482, 1.681, 4.199], [5.698, 0.373, 8.68], [3.891, 9.316, 6.742], [3.91, 6.161, 0.816], [7.993, 7.959, 4.28], [7.743, 4.033, 9.136], [2.658, 7.421, 5.395], [2.667, 4.502, 9.409], [8.676, 5.872, 2.579], [2.108, 3.637, 2.515], [0.445, 1.893, 5.329], [1.355, 9.152, 2.431], [7.123, 3.779, 3.128], [6.459, 7.672, 7.537], [3.748, 3.846, 7.165], [2.032, 6.24, 3.167], [6.822, 0.291, 5.959], [0.56, 6.715, 1.039], [2.687, 10.048, 9.062], [9.729, 1.968, 9.413], [4.482, 8.471, 4.244], [0.162, 4.608, 9.633], [5.826, 0.532, 3.402], [5.309, 0.014, 0.826], [9.912, 7.093, 8.911], [2.42, 4.129, 5.004], [6.542, 3.729, 6.93], [5.38, 8.044, 0.114], [2.748, 8.306, 0.618], [4.64, 2.889, 9.706]], "Si": [[4.851, 0.744, 2.181], [2.688, 4.836, 3.516], [6.665, 5.193, 9.669], [1.842, 0.072, 3.203], [5.76, 2.996, 0.48], [3.93, 7.484, 10.269], [8.633, 4.231, 2.953], [4.125, 4.147, 8.829], [8.983, 9.592, 0.614], [2.878, 8.835, 7.991], [5.186, 5.753, 1.765], [10.257, 1.89, 7.868], [7.773, 7.316, 2.791], [1.282, 7.198, 6.198], [6.403, 0.412, 10.127], [8.015, 3.939, 7.517], [3.312, 8.935, 5.251], [2.079, 4.046, 6.623], [1.387, 3.461, 9.482], [9.188, 8.5, 5.322], [9.441, 2.615, 5.237], [9.477, 0.557, 3.259], [0.61, 0.258, 5.686], [5.244, 4.13, 6.047]], "Zr": [[1.742, 10.215, 0.296], [9.454, 5.944, 0.488], [6.82, 9.679, 7.504]]}}, "structure_relaxed_by_dft": {"cubic_cell_side_angstrom": 10.457, "positions_angstrom": {"Al": [[8.757, 2.079, 0.473], [8.216, 7.079, 7.952], [9.833, 5.517, 5.568], [5.439, 3.535, 3.331], [0.604, 2.78, 1.916], [3.044, 2.436, 1.498], [6.447, 1.401, 4.75], [5.001, 6.67, 7.51], [1.789, 7.497, 1.965], [7.049, 8.059, 0.09], [10.31, 9.106, 8.227], [5.034, 6.746, 4.233], [10.438, 5.602, 8.177]], "N": [[8.996, 2.68, 6.899], [7.622, 6.555, 9.717], [9.431, 3.564, 1.555], [1.351, 8.379, 7.398], [0.582, 1.206, 2.875], [3.117, 0.664, 2.208], [4.384, 5.057, 3.166], [7.654, 9.695, 9.871], [10.417, 9.559, 10.128], [6.988, 1.938, 0.128], [5.081, 5.802, 5.826], [4.847, 2.513, 1.863], [8.801, 5.43, 7.133], [9.821, 9.961, 4.641], [1.235, 2.975, 7.796], [0.191, 0.328, 7.335], [6.151, 6.822, 2.691], [8.4, 8.111, 1.406], [8.832, 0.465, 1.68], [1.625, 2.334, 0.315], [1.154, 5.499, 6.757], [6.142, 4.652, 0.76], [5.273, 2.829, 4.951], [8.78, 8.667, 7.041], [3.678, 7.467, 8.6], [10.322, 7.223, 5.263], [5.283, 5.305, 8.717], [2.136, 10.195, 4.87], [9.508, 4.125, 4.441]], "O": [[8.472, 1.685, 4.199], [5.686, 0.358, 8.672], [3.899, 9.316, 6.739], [3.91, 6.153, 0.814], [7.995, 7.955, 4.279], [7.75, 4.048, 9.139], [2.656, 7.43, 5.405], [2.653, 4.503, 9.399], [8.665, 5.871, 2.564], [2.117, 3.636, 2.504], [0.445, 1.907, 5.332], [1.353, 9.153, 2.437], [7.13, 3.777, 3.126], [6.458, 7.656, 7.528], [3.743, 3.834, 7.169], [2.041, 6.242, 3.171], [6.853, 0.286, 5.956], [0.57, 6.703, 1.059], [2.691, 10.057, 9.059], [9.725, 1.974, 9.409], [4.478, 8.467, 4.235], [0.154, 4.6, 9.623], [5.829, 0.514, 3.4], [5.299, 0.029, 0.816], [9.909, 7.082, 8.921], [2.429, 4.125, 5.001], [6.534, 3.724, 6.942], [5.377, 8.046, 0.138], [2.748, 8.306, 0.624], [4.614, 2.887, 9.73]], "Si": [[4.845, 0.74, 2.185], [2.697, 4.831, 3.513], [6.66, 5.202, 9.667], [1.839, 0.083, 3.199], [5.763, 2.995, 0.488], [3.93, 7.483, 10.272], [8.639, 4.234, 2.947], [4.117, 4.142, 8.831], [8.983, 9.595, 0.62], [2.884, 8.836, 7.991], [5.193, 5.754, 1.761], [10.254, 1.886, 7.862], [7.77, 7.318, 2.788], [1.279, 7.199, 6.204], [6.4, 0.413, 10.118], [8.011, 3.943, 7.517], [3.311, 8.943, 5.246], [2.075, 4.032, 6.618], [1.38, 3.45, 9.48], [9.183, 8.503, 5.328], [9.434, 2.621, 5.237], [9.475, 0.559, 3.262], [0.613, 0.269, 5.682], [5.242, 4.116, 6.044]], "Zr": [[1.749, 10.219, 0.292], [9.459, 5.947, 0.47], [6.817, 9.669, 7.498]]}}, "run_times": ["melt and quench on the learned potential PET-MAD-S 1.6 (with VASP's single points, to correct its pressure), 6 runs (96 to 101 atoms): 6,443 to 6,773 s each on 4 vCPUs (AMD EPYC).", "r²SCAN+rVV10 relaxation in VASP, 6 runs (96 to 101 atoms): 178 to 308 s each on 16 vCPUs (AMD EPYC, Intel Xeon).", "r²SCAN response to a field in VASP, 4 runs (96 to 101 atoms): 464 to 1,075 s each on 16 vCPUs (AMD EPYC, Intel Xeon).", "r²SCAN+rVV10 force constants in VASP, 4 runs (96 to 101 atoms): 458 to 720 s each on 16 vCPUs (AMD EPYC, Intel Xeon).", "r²SCAN+rVV10 elastic constants in VASP, 6 runs (96 to 101 atoms): 455 to 1,204 s each on 16 vCPUs (AMD EPYC, Intel Xeon).", "HSE06 levels in VASP, 4 runs (96 to 101 atoms): 103 to 189 s each on 16 vCPUs (AMD EPYC, Intel Xeon).", "r²SCAN optical spectrum in VASP, 4 runs (96 to 101 atoms): 382 to 549 s each on 16 vCPUs (AMD EPYC, Intel Xeon)."]}